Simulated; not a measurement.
{"film": "organosilicate glass (SiCOH) with two methyl groups to three Si", "gas": "Cl₂", "method": "Plane-wave PAW DFT in VASP 6.6.1, at Γ, in fixed periodic cells with one neutral molecule or atom of the gas. The learned potential PET-MAD-S 1.6, with D3, proposed the sites and paths, and chose the optimiser's steps. Any structure here was then relaxed on r²SCAN+rVV10's own forces, with a cutoff of 400 eV and VASP's standard PAW datasets for most non-metals. Those settings also gave the vibrations, and leave multiple bonds such as N₂'s about 1% too long. Energies are single points at those structures, with more accurate datasets and a cutoff of 600 eV, in r²SCAN+rVV10, rev-vdW-DF2, PBE0-D3(BJ) and r²SCAN. The last lacks long-range dispersion, and any of them may prefer another site or path than the first's. Spin is assumed to be absent. Energies have no zero-point or thermal term, unless they say so.", "cells": "The film is modelled by 5 periodic cells, with no surface, which were chosen from 12 for a low energy and a wide gap. Each was built from chosen groups, with no dangling bond, by Wooten, Winer and Weaire's bond switching on our own rough springs, at a chosen 1.45 g/cm³, so its chemistry is assumed, and a deposited film has more defects. The learned potential PET-MAD-S 1.6 then relaxed each, with or without a brief anneal, and kept whichever of 50 or more local disturbances lowered it, and r²SCAN+rVV10 relaxed it to zero stress. This case tried 5 of them, with their atoms relaxed again in VASP.", "check_against_measurements": "This case has no verdict of its own. r²SCAN+rVV10's medians, with zero-point energy, were compared with measurements by marks that were set beforehand. For He, Ne, H₂, O₂, Ar and N₂ in plain, melt-quenched amorphous SiO₂ they're 0.07 eV from silica glass's heats of solution on average, and five bind too strongly. That passes the mark of 0.1 eV, but is 64% of their mean size, so it shows little more than that they're small. SiO₂ of ordinary density that was built by bond switching does the same.", "known_errors": "These are in r²SCAN+rVV10, with percentages of the values' mean size. A case's cells scatter by 0.12 eV (33%) on average, as a standard deviation, so a median of five is itself rough. In cells of 22 films, nearly all of light elements, eight k-points, relaxing at the final settings, or single points in a second code (our DFT code) each moved the value by at most 0.006 eV (under 2%) on average, as did eight copies of the cell with one molecule, in the learned potential. A harder search from another seed found a site more than 0.05 eV lower in 1 of 30 cells, by 0.38 eV (57% of that one).", "film_alone": {"atoms_in_a_cell": {"Si": 27, "C": 18, "O": 45, "H": 54}, "density_g_per_cm3": 1.61, "median_gap_at_Γ_eV": {"r²SCAN+rVV10": 6.12, "rev-vdW-DF2": 5.34, "PBE0-D3(BJ)": 7.88, "r²SCAN": 6.26}}, "definitions": "A cell's energy of solution is that of moving one molecule or atom from the vacuum to the lowest site found in that cell, and is negative where it binds. The gas has to stay whole, with no new covalent bond, though it may bind to a metal's ion, and H₂O, NH₃, HF and H₂ to any cation. The potential relaxed it from dozens of starts in each cell, and r²SCAN+rVV10 from the lowest few of those. A real film also has rare sites that cells so small lack, which could hold the first of a gas more tightly. The gas's vibrations are harmonic, with the film held. One whose force constant is negative or under 0.05 eV/Å² is listed as soft, and is raised to that wherever it's used. The film's strain energy is that of its atoms as they stand, with the gas taken away, minus the relaxed film's. Two of the film's atoms count as bonded up to 0.33 Å beyond their covalent radii's sum, but not a metal to a metal, Si or Ge, nor two cations that only share an edge. A bond is listed as broken or made only if their distance also changes by more than 0.5 Å.", "cells_with_a_value": 5, "doubts": ["Some of these results are doubtful; see the notes after them."], "free_gas_in_r²SCAN+rVV10": {"bonds_Å": [1.98], "wavenumbers_per_cm": [560]}, "median_energy_of_solution_eV": {"r²SCAN+rVV10": -0.45, "rev-vdW-DF2": -0.41, "PBE0-D3(BJ)": -0.41, "r²SCAN": -0.14}, "methods_with_dispersion_agree": {"on_the_sign": true, "spread_eV": 0.04, "as_a_percent_of_r²SCAN+rVV10's": 9}, "r²SCAN+rVV10's_median_with_the_gas's_zero-point_energy_eV": -0.44, "by_cell": {"cell 1": {"energy_above_the_free_gas_eV": {"r²SCAN+rVV10": -0.33, "rev-vdW-DF2": -0.25, "PBE0-D3(BJ)": -0.24, "r²SCAN": 0.03}, "r²SCAN+rVV10": {"zero-point_energy_above_the_free_gas's_eV": 0.03, "gas's_wavenumbers_per_cm": [50, 80, 80, 100, 140, 530], "gas's_bonds_Å": [1.993], "nearest_contacts_Å": "Cl···H 2.74, Cl···H 2.79, Cl···H 2.83, Cl···H 2.87, Cl···O 2.87, Cl···H 2.94", "gas's_Bader_charge": -0.02, "from_its_centre_to_the_untouched_film's_nearest_atom_Å": 1.96, "film's_largest_move_Å": "H 0.91", "film's_strain_energy_eV": 0.16, "film's_bonds_changed": "none", "gas's_atoms_from_its_centre_Å": "Cl -0.24 -0.78 0.58; Cl 0.24 0.78 -0.58", "film's_atoms_within_4_Å_of_that_centre": "H -2.57 0.73 0.30; H 2.36 -1.25 -0.78; H -2.55 -0.39 -1.48; H 2.05 1.71 1.39; H 2.26 -1.88 0.87; H -2.08 1.70 1.70; H -1.70 -1.68 -2.35; C -2.82 1.61 0.90; C 2.89 -1.81 -0.02; H -2.62 -2.20 -0.13; C -2.35 -0.81 -2.47; H -1.80 -0.06 -3.04; H 0.99 3.01 1.97; C 1.97 2.79 1.54; O -0.50 -3.39 1.74; O 1.03 3.58 -1.11; H 1.85 -0.95 -3.37; H 3.79 -1.24 0.24"}}, "cell 2": {"energy_above_the_free_gas_eV": {"r²SCAN+rVV10": -0.44, "rev-vdW-DF2": -0.4, "PBE0-D3(BJ)": -0.41, "r²SCAN": -0.06}, "r²SCAN+rVV10": {"zero-point_energy_above_the_free_gas's_eV": 0.02, "gas's_wavenumbers_per_cm": [40, 60, 70, 80, 90, 550], "gas's_bonds_Å": [1.981], "nearest_contacts_Å": "Cl···H 2.86, Cl···H 2.94, Cl···H 3.08, Cl···O 3.21, Cl···O 3.31, Cl···O 3.33", "gas's_Bader_charge": 0.0, "from_its_centre_to_the_untouched_film's_nearest_atom_Å": 2.41, "film's_largest_move_Å": "H 1.72", "film's_strain_energy_eV": 0.1, "film's_bonds_changed": "none", "gas's_atoms_from_its_centre_Å": "Cl 0.80 0.52 -0.28; Cl -0.80 -0.52 0.28", "film's_atoms_within_4_Å_of_that_centre": "H 0.41 -1.84 -2.05; O -1.99 2.45 0.18; O 0.77 0.62 3.07; O 1.88 -1.62 2.38; H -0.89 -3.25 1.12; O -0.05 0.79 -3.51; O -0.54 2.75 2.39; C 0.03 -2.07 -3.05; O 2.36 -2.88 0.10; Si 3.01 -2.02 1.31; O 3.73 -0.70 0.71; Si -0.41 1.62 3.54; O -3.33 1.24 -1.71; Si 1.46 -0.71 3.65; Si -0.75 -0.63 -3.88"}}, "cell 3": {"energy_above_the_free_gas_eV": {"r²SCAN+rVV10": -0.47, "rev-vdW-DF2": -0.41, "PBE0-D3(BJ)": -0.41, "r²SCAN": -0.14}, "r²SCAN+rVV10": {"zero-point_energy_above_the_free_gas's_eV": 0.02, "gas's_wavenumbers_per_cm": [60, 60, 80, 100, 110, 520], "gas's_bonds_Å": [1.995], "nearest_contacts_Å": "Cl···O 2.67, Cl···H 2.75, Cl···H 2.83, Cl···H 2.94, Cl···H 2.95, Cl···H 2.96", "gas's_Bader_charge": -0.03, "from_its_centre_to_the_untouched_film's_nearest_atom_Å": 2.81, "film's_largest_move_Å": "H 0.30", "film's_strain_energy_eV": 0.04, "film's_bonds_changed": "none", "gas's_atoms_from_its_centre_Å": "Cl 0.21 0.04 0.97; Cl -0.21 -0.04 -0.97", "film's_atoms_within_4_Å_of_that_centre": "H -2.84 -0.28 0.05; H 2.02 -2.05 -0.02; H -0.89 -3.04 -0.31; H -2.70 -0.80 1.74; H 0.50 2.96 1.69; H 2.05 2.63 0.91; H 0.94 -2.60 -2.15; H 0.77 -1.87 2.87; C -3.37 -0.34 1.01; O 0.23 3.38 -1.35; O -0.79 -0.36 -3.56; H 3.46 0.73 -0.95; H -0.31 1.86 3.25; H 2.00 -1.39 -2.88; C 3.10 -2.20 0.04; H 0.61 -3.77 0.32; H -3.58 0.69 1.34; C 1.37 3.42 1.23; H 1.52 -0.43 3.58; C -0.46 -3.93 0.17; H 3.16 1.04 2.15; H 3.45 -1.74 0.98"}}, "cell 4": {"energy_above_the_free_gas_eV": {"r²SCAN+rVV10": -0.45, "rev-vdW-DF2": -0.46, "PBE0-D3(BJ)": -0.42, "r²SCAN": -0.17}, "r²SCAN+rVV10": {"zero-point_energy_above_the_free_gas's_eV": 0.02, "gas's_wavenumbers_per_cm": [30, 40, 60, 90, 100, 520], "gas's_bonds_Å": [1.999], "nearest_contacts_Å": "Cl···O 2.72, Cl···H 2.97, Cl···H 2.99, Cl···H 3.07, Cl···H 3.10, Cl···H 3.12", "gas's_Bader_charge": -0.03, "from_its_centre_to_the_untouched_film's_nearest_atom_Å": 2.87, "film's_largest_move_Å": "H 0.35", "film's_strain_energy_eV": 0.03, "film's_bonds_changed": "none", "gas's_atoms_from_its_centre_Å": "Cl -0.10 0.56 -0.82; Cl 0.10 -0.56 0.82", "film's_atoms_within_4_Å_of_that_centre": "H 2.97 0.03 0.35; H 2.61 1.60 1.07; H 2.65 0.14 -2.19; H -0.15 1.19 3.24; H -3.34 0.80 -0.97; C 3.42 0.97 0.69; H -0.13 -1.07 -3.48; H -1.20 -3.33 0.91; O 0.42 -1.93 3.15; H -3.49 -0.62 1.27; H 1.80 -2.57 -2.29; H -1.88 -0.84 -3.38; H -1.63 0.29 3.64"}}, "cell 5": {"energy_above_the_free_gas_eV": {"r²SCAN+rVV10": -0.49, "rev-vdW-DF2": -0.42, "PBE0-D3(BJ)": -0.41, "r²SCAN": -0.14}, "r²SCAN+rVV10": {"zero-point_energy_above_the_free_gas's_eV": 0.02, "gas's_wavenumbers_per_cm": [40, 70, 80, 100, 130, 520], "gas's_bonds_Å": [1.998], "nearest_contacts_Å": "Cl···O 2.71, Cl···H 2.85, Cl···H 2.89, Cl···H 2.94, Cl···H 2.98, Cl···H 3.01", "gas's_Bader_charge": -0.03, "from_its_centre_to_the_untouched_film's_nearest_atom_Å": 2.29, "film's_largest_move_Å": "H 0.78", "film's_strain_energy_eV": 0.07, "film's_bonds_changed": "none", "gas's_atoms_from_its_centre_Å": "Cl -0.60 0.37 -0.70; Cl 0.60 -0.37 0.70", "film's_atoms_within_4_Å_of_that_centre": "H -2.07 0.49 1.84; H 1.94 -0.34 -2.06; H 2.56 0.87 -0.95; H -0.92 1.80 2.12; H -0.30 -2.47 -1.97; C -1.71 1.21 2.58; C 2.70 0.43 -1.94; H 0.84 -3.31 0.04; H 1.61 2.18 2.36; H -1.29 -3.27 -0.74; H -3.16 -0.34 -1.85; O 2.31 -1.22 2.64; H 3.60 0.67 0.68; C -1.10 -3.21 -1.82; H -1.51 -0.98 -3.53"}}}, "notes_on_the_results": {"doubts": ["The gas broke up or bonded to the film in 145 of the learned potential's 1340 relaxations to a site. Those runs are left out. Many starts force it into tight places, so that share isn't a likelihood. Such a reaction could hold it more tightly, or carry it through in another form."]}, "run_times": ["r²SCAN+rVV10 relaxation and vibrations of the free gas, in VASP (2 atoms): 328 s on 16 vCPUs (AMD EPYC).", "single points in r²SCAN+rVV10, then rev-vdW-DF2, then r²SCAN, then PBE0-D3(BJ), in VASP, 16 runs (2 to 146 atoms): 321 to 2,418 s each on 16 vCPUs (AMD EPYC, Intel Xeon).", "r²SCAN+rVV10 relaxation of the film alone, in VASP, 13 runs (144 atoms): 234 to 1,893 s each on 16 vCPUs (AMD EPYC, Intel Xeon).", "the search for sites and paths with the learned potential PET-MAD-S 1.6, 5 runs (146 atoms): 7,150 to 10,975 s each on 16 vCPUs (AMD EPYC, Intel Xeon).", "r²SCAN+rVV10 relaxation of the gas at a site, in VASP, 20 runs (146 atoms): 234 to 763 s each on 16 vCPUs (AMD EPYC, Intel Xeon).", "r²SCAN+rVV10 search for the saddle at a top, in VASP, 41 runs (146 atoms): 463 to 2,967 s each on 16 vCPUs (AMD EPYC, Intel Xeon).", "r²SCAN+rVV10 relaxations from both sides of the highest top, in VASP, 5 runs (146 atoms): 1,161 to 1,816 s each on 16 vCPUs (AMD EPYC).", "single points in r²SCAN+rVV10, in VASP, 10 runs (144 atoms): 273 to 486 s each on 16 vCPUs (AMD EPYC, Intel Xeon).", "r²SCAN+rVV10 vibrations of the gas in the held film, in VASP, 10 runs (146 atoms): 626 to 1,278 s each on 16 vCPUs (AMD EPYC, Intel Xeon)."]}